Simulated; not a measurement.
{"formula": "Ca2Mg2GeSi", "space_group": "P-6m2", "property": "optical response and colour of a metal", "method": {"name": "r²SCAN", "program": "dft", "known_error": "In our tests on 21 metals, its reflectance near 633 nm missed the measured one by 4 percentage points in the median, but by 19 to 28 in copper, TiN and AuAl₂, and in an earlier test by 38 in VN."}, "notes": ["The spectrum is that of independent particles, without local fields or spin–orbit coupling. The free electrons' damping isn't calculated, but taken as 0.1 eV. The transitions between bands are smeared by 0.1 eV, and their lifetimes, which would smooth peaks and dips, are left out.", "A reflectance is a flat surface's at normal incidence, and the colour is that of its mirror reflection in daylight. They and ε are means over polarisations. The film is free-standing and has that mean ε, and the sunlight is AM1.5G. The sphere is far smaller than the wavelength, and a value for a range is a mean over photon energy.", "The lowest plasmon is taken as the first energy at which ε₁ rises through zero with an ε₂ under 2, or under 5 if that zero is sharp. The strongest peak of energy loss can lie far higher. Over 8 eV ε₁ often grazes zero, so the plasmon can be many eV wide, and another zero could have counted. Its energy hasn't been tested against measurement."], "values": {"unscreened_plasma_energy_of_free_electrons_eV": 2.01, "least_unscreened_plasma_energy_over_polarisations_eV": 1.92, "polarisation_of_plasmon_and_onset": "along c", "lowest_plasmon_eV": 12.9, "interband_onset_eV": 0.57, "reflectance_percent": {"450 nm": 53, "550 nm": 60, "633 nm": 61, "650 nm": 60}, "permittivity_at_633_nm": {"ε1": 13, "ε2": 45}, "interband_ε2": {"0.5 eV": 0.3, "0.75 eV": 1.7, "1 eV": 2.5, "1.25 eV": 2.6, "1.5 eV": 6.2, "2 eV": 42, "3 eV": 12, "5 eV": 6.7}, "colour_CIELAB": {"L*": 81, "a*": -1, "b*": 6, "C*": 6}, "sunlight_absorbed_by_an_opaque_piece_percent": 51, "daylight_through_a_10_nm_film_percent": 16, "width_of_hyperbolic_range_eV": 0.0, "absorption_of_a_small_sphere_in_water_um2_per_um3": {"400 to 700 nm": 13, "700 to 1350 nm": 0.94}, "mean_interband_ε2_from_800_to_2500_nm": 2.6}, "structure": {"cell": {"a": 4.59, "c": 7.608}, "sites": [["Ca", "2g", 0, 0, 0.2491], ["Mg", "1c", "1/3", "2/3", 0], ["Mg", "1f", "2/3", "1/3", 0.5], ["Ge", "1d", "1/3", "2/3", 0.5], ["Si", "1e", "2/3", "1/3", 0]], "relaxed_in": "r²SCAN", "starting_structure": "a calculated one from the Open Quantum Materials Database"}, "ground_state": {"method": "r²SCAN", "program": "dft", "energy_above_hull_meV_per_atom": 96, "magnetic_order": "none"}, "notes_on_the_results": {"notes": ["The free electrons' plasma energy is 2.01 eV (1.9 across c and 2.2 along c). The plasmon is given for light polarised along c, where the crystal conducts best. That polarisation's ε₁ first rises through zero at 0.46 eV, but with an ε₂ of 5.1 that is too damped to count as a plasmon. The lowest zero that is sharp, or has little loss, is the plasmon at 12.90 eV.", "Up to 8 eV, the mean ε₂ of the transitions between bands has a local peak of 45 at 2.0 eV. For light polarised along c, the ε₂ of the transitions between bands first reaches 1 at 0.57 eV. A clear window, in which it stays under 1 just above the plasmon, is looked for only where the plasmon lies under 5 eV.", "At 633 nm, by axis, ε is 18 + 30i across c and 4.0 + 76i along c. Depending on the polarisation, it reflects 55% across c and 72% along c, a contrast of 16 points by the unrounded values.", "The absorption of a small sphere of it in water has no strong, clear peak between 0.5 and 5 eV, but rises to 78 μm² per μm³ by 5 eV. The sphere's plasmon needs ε₁ near −3.5 and a small ε₂.", "From 1.98 eV to 3.60 eV, ε₁ is negative for one polarisation and positive for another, and that is the widest of several such stretches. But to count as hyperbolic it has to be larger in size than ε₂ in both, and no such range is 0.05 eV wide. Within that stretch it comes nearest at 2.08 eV, where ε is 11 + 27i across c and −20 + 48i along c."]}, "run_times": {"this_property": ["r²SCAN single point with independent-particle optics (6 atoms, 600 k-points, 80 bands, k·p interpolation between the k-points): 70 s on 4 vCPUs (Intel Xeon)."]}}